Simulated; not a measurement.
{"formula": "TiGe2O6", "space_group": "C2/c", "property": "point defect", "of": {"defect": "O vacancy", "site": ["O", "8f", 0.1346, 0.5232, 0.4444]}, "method": {"name": "HSE06 supercell at one k-point, with the atoms held where r²SCAN left them after a search in PBEsol, and corrected for its size", "program": "VASP 6.6.1, with our DFT code for the band gap and the permittivities, and pydefect 0.10.1 for the correction", "known_error": "Seven anion vacancies' levels were 0.5 eV from measured ones on average."}, "notes": ["VASP then ran HSE06 on six of the defect's structures and on the perfect cell, with the atoms held. Those are the states that were stable in r²SCAN or might become so, and the hybrid hasn't tested any other charge. The valence-band top is the perfect cell's highest level, moved by r²SCAN's step from its k-point to the true top, and the gap of 5.1 eV is HSE06's by our DFT code.", "Only the nearest neighbours are listed, so longer bonds may be left out.", "The remaining notes are on the crystal's structure and ground state.", "In a wide-gap oxide of Ti, V, Nb, Ta, Mo or W, the gap in r²SCAN is typically 0 to 15% below the measured edge of absorption, by our tests."], "caution": "Some of these results are doubtful; see the notes after them.", "values": {"host_band_gap_eV": 5.13, "stable_charges": [2, 0, -2], "further_charges_may_be_stable": true, "transition_levels": [{"charges": "+2/0", "above_valence_band_eV": 2.94, "below_conduction_band_eV": 2.19}, {"charges": "0/-2", "above_valence_band_eV": 4.74, "below_conduction_band_eV": 0.38}]}, "structure": {"cell": {"a": 9.969, "b": 8.89, "c": 5.554, "beta": 109.84}, "sites": [["Ti", "4e", 0, 0.1019, 0.25], ["Ge", "8f", 0.2049, 0.4139, 0.2572], ["O", "8f", 0.1075, 0.0681, 0.6251], ["O", "8f", 0.1346, 0.5232, 0.4444], ["O", "8f", 0.1418, 0.23, 0.2448]], "relaxed_in": "r²SCAN", "starting_structure": "a calculated one from the Materials Project"}, "ground_state": {"method": "r²SCAN", "program": "our DFT code", "energy_above_hull_meV_per_atom": 51, "magnetic_order": "none"}, "notes_on_the_results": {"notes": ["Charges from +2 to −2 were calculated, in a supercell of 72 atoms whose images lie 10.0 Å apart. There, at one mean-value k-point, away from Γ, VASP relaxed 16 defect structures with PBEsol, and then, with r²SCAN, the best at each charge that the defect held. A relaxation stops, often at its first step in the second functional, once it is predicted to gain under 4 meV more in the first or 8 meV in the second, and that gain is counted. One that runs out of steps may have up to 50 meV left. The size correction (after Kumagai and Oba) uses a static permittivity of 9.3 to 13.0 by axis. Of two sites it is on the one that is lowest at a charge of +2, by 0.00 eV in PBEsol. Its other charges were started only there, and on another site its levels may differ.", "As the Fermi level rises through the gap, the defect's charge goes from +2 to 0, then −2. (+2/0) lies 2.94 eV above the valence-band top and 2.19 eV below the conduction-band bottom. It takes more than one electron at once (negative U), and there the charge +1 lies 0.76 eV higher. (0/−2) lies 4.74 eV above the valence-band top and 0.38 eV below the conduction-band bottom. It takes more than one electron at once, but there the charge −1 lies 0.07 eV higher, so near that a negative U isn't shown.", "Counting from the valence-band top, the study from r²SCAN's energies, in the same gap, has (+2/0) at 2.82 eV; (0/−1) at 4.53 eV; (−1/−2) at 4.69 eV.", "At a charge of +2, one Ge atom nearby moves 1.3 Å away from the site, and then has 4 O at 1.74 to 1.88 Å, while one other Ge atom moves 0.7 Å away from the site. At a charge of 0, its 2 nearest Ge (at first 1.73 Å away) move by 0.2 to 0.4 Å inwards. At a charge of −2, its 2 nearest Ge (at first 1.73 Å away) move by 0.1 to 0.3 Å inwards.", "It didn't settle on every site, so a lower one may have been missed.", "In the study in r²SCAN, the last electron at a charge of −2 is bound hardly more deeply, if at all, than one that traps itself in the perfect crystal, which gains 0.65 eV with its self-interaction avoided. So it may belong or pass to the host, and that charge may not be stable. In such a compound of Ti, HSE06's gap may be too wide as well as too narrow, and the levels' depths err with it.", "The remaining notes are on the crystal's structure and ground state.", "The crystal's relaxation moved far from the starting structure."]}, "run_times": {"this_property": ["Our DFT code, r²SCAN single point (18 atoms, 36 k-points): 6 s on 4 vCPUs (AMD EPYC).", "Our DFT code, HSE06 single point with band energies (18 atoms, 30 k-points, bands at 3 k-points): 42 s on 16 vCPUs (AMD EPYC).", "Our DFT code, r²SCAN single point with band energies (18 atoms, 90 k-points, bands at 4 k-points): 39 s on 4 vCPUs (AMD EPYC 7R43).", "Our DFT code, r²SCAN DFPT Γ-point phonons, permittivity and Born charges with their ground state (18 atoms, 36 k-points, further k-points of its own for the field's response): 60 s on 16 vCPUs (Intel Xeon).", "pydefect, finite-size charge corrections, 26 runs: 2 to 5 s each on 4 vCPUs, summing to 65 s.", "Its runs, timed or not, include those on the perfect crystal, and the semilocal search for the defect's structures."]}}